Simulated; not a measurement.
{"formula": "EuPO4", "space_group": "P2_1/c", "property": "relaxed structure and ground state", "method": {"name": "LDA", "program": "dft", "in_general": "The crystal is relaxed with density functional theory in a plane-wave PAW code, using LDA, the local density approximation, with spin. DFT starts from a learned potential's guess (PET-MAD or PET-OMat) where that lies near the starting structure, and from the starting structure too where the guess goes far. A few collinear magnetic orders are tried wherever a moment survives, and the relaxation keeps the starting symmetry unless such an order lowers it. All this is at 0 K, for perfectly ordered crystals, without zero-point energy, spin–orbit coupling, a Hubbard U or long-range dispersion forces.", "caveats": ["The ground state's runs didn't search the filling of the open d or f shell, so a state of lower energy, perhaps with a gap, may have been missed.", "Its PAW files were made for PBE, and in tests two programs' LDA formation energies typically differed by 0.01 eV per atom, and by 0.02 in oxides."]}, "notes": ["Eu's 4f electrons are in the valence. Functionals often place such levels poorly, and we haven't tested LDA on them."], "caution": "Some of these results are doubtful; see the notes after them.", "values": {"volume_Å3_per_atom": 11.38, "density_g_per_cm3": 6.01, "formation_energy_eV_per_atom": -3.101, "band_gap_eV": 0.0, "magnetic_order": "ferromagnetic", "net_spin_moment_μB_per_formula_unit": 6.0, "largest_atomic_spin_moment_μB": 6.0}, "structure": {"cell": {"a": 6.272, "b": 6.807, "c": 7.931, "beta": 126.25}, "sites": [["Eu", "4e", 0.1794, 0.1579, 0.2806], ["P", "4e", 0.3105, 0.6639, 0.1962], ["O", "4e", 0.1152, 0.6625, 0.6158], ["O", "4e", 0.1893, 0.5033, 0.2512], ["O", "4e", 0.3385, 0.6055, 0.0231], ["O", "4e", 0.405, 0.2143, 0.1218]], "relaxed_in": "LDA", "starting_structure": "a measured one from the Crystallography Open Database", "before_relaxation": {"space_group": "P2_1/c", "cell": {"a": 6.349, "b": 6.862, "c": 8.017, "beta": 126.26}, "sites": [["Eu", "4e", 0.1839, 0.156, 0.2815], ["P", "4e", 0.3101, 0.6615, 0.1971], ["O", "4e", 0.1184, 0.665, 0.6167], ["O", "4e", 0.1896, 0.5012, 0.2487], ["O", "4e", 0.3373, 0.6022, 0.0257], ["O", "4e", 0.4085, 0.2135, 0.1204]]}}, "measured": ["Measured at an unlisted temperature: a = 6.349 Å, b = 6.862 Å, c = 8.017 Å and β = 126.26° (Ni et al., American Mineralogist 80, 21, 1995; COD 9001652). The relaxed volume is 3.0% smaller. In the measured cell, the relaxed fractional coordinates put every atom within 0.04 Å of its measured place."], "notes_on_the_results": {"notes": ["Relaxed EuPO₄: space group P2_1/c, 24 atoms in the primitive cell, 11.38 Å³ per atom, 6.01 g/cm³", "Neighbours: Eu has 9 O at 2.36 to 2.72 Å [1 more O at 3.11 Å]. P has 4 O (2 at 1.53 and 2 at 1.54 Å). O1 has 1 P at 1.54 Å and 3 Eu (1 at 2.45, 1 at 2.54 and 1 at 2.72 Å). O2 has 1 P at 1.53 Å and 2 Eu at 2.37 and 2.41 Å. O3 has 1 P at 1.54 Å and 2 Eu at 2.38 and 2.48 Å. O4 has 1 P at 1.53 Å and 2 Eu at 2.36 and 2.42 Å. The shortest Eu–Eu distance is 3.95 Å.", "Formation energy: −3.101 eV per atom, from bcc Eu (space group Im-3m, antiferromagnetic in LDA), black P (space group Cmce; measured enthalpies start from red P or else from white P, which lies higher) and O₂ molecules.", "A moment of about 6 μB marks Eu as trivalent, or nearly so. The real trivalent ion has no moment in its ground state, since its orbital moment, which is left out here, cancels its spin. Functionals also tend to put its one empty majority-spin 4f level too low, which can make a gap far too narrow.", "Magnetism: ferromagnetic, with a net moment of 6.00 μB per formula unit (μ₀M = 1.024 T). The moments within atomic spheres, whose radii are about 0.4 of each atom's shortest bond and so grow with it, are Eu 6.00, O1 −0.03, O2 −0.04, O3 −0.04, O4 −0.05 μB.", "This is the lowest state found from 13 collinear starts. On the structure relaxed from parallel spins, rougher runs with fewer k-points give the states these energies in meV per Eu, by the share of Eu–Eu pairs that are opposed: parallel, 0; none at 3.95 Å, half at 4.04 Å, half at 4.20 Å and half at 5.22 Å, +27; all at 3.95 Å, none at 4.04 Å, all at 4.20 Å and all at 5.22 Å, +30; none at 3.95 Å, all at 4.04 Å, none at 4.20 Å and all at 5.22 Å, +31. With each relaxed and with the full k-points, the best other state lies 27 meV per Eu higher. The list leaves out further states, from +32 up.", "Band gap (LDA): none, so it is a metal. The density of states at the Fermi level, averaged over about 0.1 eV, is 1.46 per eV per atom. Its spin polarisation is 100%, in favour of the majority spin. It is a half-metal: the minority spin has a gap of 4.46 eV, with the Fermi level 0.63 eV above the gap's lower edge."], "on_the_method": {"caveats": ["A moment of about 6 μB marks Eu as trivalent, or nearly so. The real trivalent ion has no moment in its ground state, since its orbital moment, which is left out here, cancels its spin. Functionals also tend to put its one empty majority-spin 4f level too low, which can make a gap far too narrow."]}}, "run_times": {"this_calculation": ["The learned potential PET-OMat, first guess at the structure, which DFT may not use (24 atoms): 8 s on 4 vCPUs (AMD EPYC).", "LDA single point (24 atoms, 36 k-points, spin-polarised): 11 s on 4 vCPUs (AMD EPYC).", "LDA single point, 20 runs (spin-polarised): from 8 s (24 atoms, 72 k-points, light settings) to 2.0 min (48 atoms, 160 k-points) on 16 vCPUs, summing to 8.4 min.", "LDA relaxation, 3 runs (spin-polarised): from 31 s (24 atoms, 144 k-points, 6 steps) to 65 s (48 atoms, 72 k-points, 5 steps) on 16 vCPUs, summing to 2.3 min.", "LDA single point with band energies, 2 runs (24 atoms, 320 k-points, spin-polarised): 34 s (bands at 30 k-points) and 79 s (bands at 260 k-points) on 16 vCPUs (AMD EPYC).", "Together these used 3.4 vCPU-hours."]}}